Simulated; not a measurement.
{"formula": "NdPO4", "space_group": "P2_1/c", "property": "relaxed structure and ground state", "method": {"name": "r²SCAN+D4", "program": "our DFT code", "in_general": "The crystal is relaxed with density functional theory in our DFT code, a plane-wave PAW code, using r²SCAN+D4, with spin. That is r²SCAN, a meta-GGA functional, with the D4 correction for dispersion forces. DFT starts from a learned potential's guess (PET-MAD or PET-OMat) where that lies near the starting structure, and from the starting structure too where the guess goes far. A few collinear magnetic orders are tried wherever a moment survives, and the relaxation keeps the starting symmetry unless such an order lowers it. All this is at 0 K, for perfectly ordered crystals, without zero-point energy, spin–orbit coupling or a Hubbard U. D4 adds an attraction between pairs of atoms, whose strength goes by their elements, their numbers of neighbours and their estimated charges, and a term for triples. For many elements the pairs' strength can change abruptly with the number of neighbours, which put steps of up to 40 meV per atom in the energies of their measured crystals as we scaled the cells. Such steps turned up with Be, Na, Mg, K, Ca, Cr, Mn, Fe, Co, Ni, Rb, Sr, Tc, Ru, Pd, In, Sn, Cs, Ba, Eu, Re, Os, Tl and Pb, though seldom with some of them. Smaller ones, of up to about 7 meV per atom, also turned up with some of the other elements, most often Mo and W.", "caveats": ["Holding 4f in the core leaves false steps in formation energy. Beyond La's own error against measurement, our sesquioxides in plain r²SCAN are bound too weakly by 0.4 eV for each Pr, 0.25 for Nd and 0.1 for Sm, and too strongly by up to 0.1 for Tb to Er and 0.2 for Tm.", "The steps are smaller in alloys. The energy above competing phases mostly cancels these steps. A frozen 4f shell overstates the lanthanides' contraction. In our r²SCAN tests against measured cells, insulators' volumes were typically 2% too large with Pr or Nd and 1 to 2% too small with Dy to Tm, against 0.5% too large with Y, La or Lu.", "Our PAW files hold the 4f electrons of Nd in the core, as those of a trivalent ion, so its 4f moments and levels are left out unless a method treats that shell by name."]}, "notes": ["Nd is calculated as trivalent, with its 4f electrons held in the core, so their moment and levels are left out. Its PAW file is pslibrary's, regenerated by Quantum ESPRESSO 7.5's atomic code with an added f projector that was set by agreement with VASP.", "Holding 4f in the core leaves false steps in formation energy. Beyond La's own error against measurement, our sesquioxides in plain r²SCAN are bound too weakly by 0.4 eV for each Pr, 0.25 for Nd and 0.1 for Sm, and too strongly by up to 0.1 for Tb to Er and 0.2 for Tm. Gd's and Lu's, with 4f in the valence, are 0.15 and 0.2 too weak on that scale. The steps are smaller in alloys. The energy above competing phases mostly cancels these steps. A frozen 4f shell overstates the lanthanides' contraction. In our r²SCAN tests against measured cells, insulators' volumes were typically 2% too large with Pr or Nd and 1 to 2% too small with Dy to Tm, against 0.5% too large with Y, La or Lu."], "structure": {"cell": {"a": 6.397, "b": 6.963, "c": 8.134, "beta": 126.3}, "sites": [["Nd", "4e", 0.1814, 0.1577, 0.2815], ["P", "4e", 0.3104, 0.6626, 0.1971], ["O", "4e", 0.1179, 0.6669, 0.6186], ["O", "4e", 0.1925, 0.505, 0.2512], ["O", "4e", 0.3353, 0.6052, 0.0267], ["O", "4e", 0.4116, 0.2126, 0.1243]], "relaxed_in": "r²SCAN+D4", "starting_structure": "a measured one from the Crystallography Open Database", "before_relaxation": {"space_group": "P2_1/c", "cell": {"a": 6.405, "b": 6.95, "c": 8.123, "beta": 126.33}, "sites": [["Nd", "4e", 0.1823, 0.1581, 0.2818], ["P", "4e", 0.309, 0.6626, 0.1963], ["O", "4e", 0.1172, 0.6669, 0.6185], ["O", "4e", 0.1928, 0.5046, 0.2498], ["O", "4e", 0.3326, 0.604, 0.0253], ["O", "4e", 0.4122, 0.2153, 0.1249]]}}, "values": {"volume_Å3_per_atom": 12.17, "density_g_per_cm3": 5.44, "formation_energy_eV_per_atom": -3.308, "band_gap_eV": 6.38, "least_direct_gap_eV": 6.45, "magnetic_order_without_4f_moments": "none"}, "measured": ["Measured at an unlisted temperature: a = 6.405 Å, b = 6.950 Å, c = 8.123 Å and β = 126.33° (Ni et al., American Mineralogist 80, 21, 1995; COD 9001650). The relaxed volume is 0.2% larger. In the measured cell, the relaxed fractional coordinates put every atom within 0.02 Å of its measured place."], "notes_on_the_results": {"notes": ["Relaxed NdPO₄: space group P2_1/c, 24 atoms in the primitive cell, 12.17 Å³ per atom, 5.44 g/cm³", "Neighbours: Nd has 9 O at 2.43 to 2.77 Å [1 more O at 3.18 Å]. P has 4 O (1 at 1.53, 2 at 1.54 and 1 at 1.55 Å). O1 has 1 P at 1.55 Å and 3 Nd (1 at 2.53, 1 at 2.62 and 1 at 2.77 Å). O2 has 1 P at 1.54 Å and 2 Nd at 2.44 and 2.48 Å. O3 has 1 P at 1.54 Å and 2 Nd at 2.44 and 2.53 Å. O4 has 1 P at 1.53 Å and 2 Nd at 2.43 and 2.49 Å.", "Formation energy: −3.308 eV per atom, from double hcp Nd (space group P6_3/mmc), black P (space group Cmce; measured enthalpies start from red P or else from white P, which lies higher) and O₂ molecules.", "Magnetism: no moments survive from a start with parallel spins. Nd's 4f moment is left out, since its 4f electrons are held in the core.", "Band gap (r²SCAN+D4): 6.38 eV, indirect, from the zone-boundary point k = (0.5, 0, 0) to Γ. The least direct gap is 6.45 eV, at Γ. Here k is in the reciprocal axes of the conventional cell."]}, "run_times": {"this_calculation": ["The learned potential PET-OMat, first guess at the structure, which DFT may not use (24 atoms): 10 s on 4 vCPUs (Intel Xeon).", "Our DFT code, r²SCAN+D4 single point (24 atoms, 36 k-points, spin-polarised): 41 s on 4 vCPUs (AMD EPYC).", "Our DFT code, r²SCAN+D4 single point (24 atoms, 144 k-points): 15 s on 16 vCPUs (Intel Xeon).", "Our DFT code, r²SCAN+D4 relaxation (24 atoms, 36 k-points, 7 steps): 18 s on 16 vCPUs (AMD EPYC).", "Our DFT code, r²SCAN+D4 single point with band energies (24 atoms, 36 k-points, bands at 98 k-points): 8 s on 16 vCPUs (AMD EPYC).", "Our DFT code, r²SCAN+D4 single point with band energies (24 atoms, 36 k-points, bands at 10 k-points): 13 s on 4 vCPUs (AMD EPYC).", "Together these used 15 vCPU-minutes."]}}